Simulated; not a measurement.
{"formula": "Y2CuGe3", "space_group": "Fmmm", "property": "optical response and colour of a metal", "method": {"name": "r²SCAN", "program": "dft", "known_error": "In our tests on 21 metals, its reflectance near 633 nm missed the measured one by 4 percentage points in the median, but by 19 to 28 in copper, TiN and AuAl₂, and in an earlier test by 38 in VN."}, "notes": ["The spectrum is that of independent particles, without local fields or spin–orbit coupling. The free electrons' damping isn't calculated, but taken as 0.1 eV. The transitions between bands are smeared by 0.1 eV, and their lifetimes, which would smooth peaks and dips, are left out.", "A reflectance is a flat surface's at normal incidence, and the colour is that of its mirror reflection in daylight. They and ε are means over polarisations. The film is free-standing and has that mean ε, and the sunlight is AM1.5G. The sphere is far smaller than the wavelength, and a value for a range is a mean over photon energy.", "The lowest plasmon is taken as the first energy at which ε₁ rises through zero with an ε₂ under 2, or under 5 if that zero is sharp. The strongest peak of energy loss can lie far higher. Over 8 eV ε₁ often grazes zero, so the plasmon can be many eV wide, and another zero could have counted. Its energy hasn't been tested against measurement."], "values": {"unscreened_plasma_energy_of_free_electrons_eV": 3.11, "least_unscreened_plasma_energy_over_polarisations_eV": 2.88, "polarisation_of_plasmon_and_onset": "along b", "lowest_plasmon_eV": 15.37, "interband_onset_eV": null, "reflectance_percent": {"450 nm": 49, "550 nm": 54, "633 nm": 56, "650 nm": 56}, "permittivity_at_633_nm": {"ε1": 4.5, "ε2": 28}, "interband_ε2": {"0.5 eV": 38, "0.75 eV": 17, "1 eV": 13, "1.25 eV": 19, "1.5 eV": 26, "2 eV": 28, "3 eV": 14, "5 eV": 9.3}, "colour_CIELAB": {"L*": 79, "a*": 0, "b*": 5, "C*": 5}, "sunlight_absorbed_by_an_opaque_piece_percent": 47, "daylight_through_a_10_nm_film_percent": 20, "width_of_hyperbolic_range_eV": 0.0, "absorption_of_a_small_sphere_in_water_um2_per_um3": {"400 to 700 nm": 14, "700 to 1350 nm": 3.9}, "mean_interband_ε2_from_800_to_2500_nm": 20}, "structure": {"cell": {"a": 8.153, "b": 8.216, "c": 14.219}, "sites": [["Y", "8f", 0.25, 0.25, 0.25], ["Y", "8g", 0.2428, 0, 0], ["Cu", "8i", 0, 0, 0.3329], ["Ge", "8i", 0, 0, 0.1708], ["Ge", "16m", 0, 0.2392, 0.4144]], "relaxed_in": "r²SCAN", "starting_structure": "a calculated one from the Alexandria database"}, "ground_state": {"method": "r²SCAN", "program": "dft", "energy_above_hull_meV_per_atom": 17, "magnetic_order": "none"}, "notes_on_the_results": {"notes": ["The free electrons' plasma energy is 3.11 eV (2.9 along a, 3.4 along b and 3.0 along c). The plasmon is given for light polarised along b, where the crystal conducts best. That polarisation's ε₁ first rises through zero at 0.84 eV, but with an ε₂ of 19 that is too damped to count as a plasmon. The lowest zero that is sharp, or has little loss, is the plasmon at 15.37 eV.", "Up to 8 eV, the mean ε₂ of the transitions between bands has a local peak of 28 at 1.8 eV. For light polarised along b, the ε₂ of the transitions between bands is already over 1 at 0.3 eV, the lowest energy that is looked at, so no onset is given. A clear window, in which it stays under 1 just above the plasmon, is looked for only where the plasmon lies under 5 eV.", "At 633 nm, by axis, ε is 1.1 + 17i along a, 3.2 + 35i along b and 9.2 + 33i along c. Depending on the polarisation, it reflects 50% along a, 61% along b and 58% along c, a contrast of 11 points.", "The absorption of a small sphere of it in water has no strong, clear peak between 0.5 and 5 eV, but rises to 55 μm² per μm³ by 5 eV. The sphere's plasmon needs ε₁ near −3.5 and a small ε₂.", "From 2.03 eV to 3.40 eV, ε₁ is negative for one polarisation and positive for another, and that is the widest of several such stretches. But to count as hyperbolic it has to be larger in size than ε₂ in both, and no such range is 0.05 eV wide. Within that stretch it comes nearest at 2.36 eV, where ε is 3.9 + 16i along a, −5.1 + 21i along b and −0.98 + 21i along c."]}, "run_times": {"this_property": ["r²SCAN single point with independent-particle optics (12 atoms, 243 k-points, 173 bands, k·p interpolation between the k-points): 2.6 min on 4 vCPUs (AMD EPYC)."]}}